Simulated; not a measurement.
{"pair": "Re–Bi", "atomic_numbers": [75, 83], "series": ["Short-range repulsion between Re and another atom", "Short-range repulsion between Bi and another atom"], "about": "The energy of two neutral atoms as they're pushed together, over that of the separate atoms in the same method. It sets how an ion scatters and slows in plasma etching, sputtering and implantation. Each value is that of the lowest electronic state found with the nuclei at rest. A real collision can be too fast to stay in that state, and can eject electrons, and in a solid the neighbours change the last few eV.", "method": "All-electron calculations in PySCF, spin-unrestricted, with scalar relativity (spin-free X2C), Gaussian nuclei, density fitting and no spin–orbit coupling. The basis is Dyall's uncontracted all-electron triple-zeta one, to which we added even-tempered diffuse functions, and d and f functions in its gaps. It has no counterpoise correction. Of the functionals, r²SCAN is the main one, and only ωB97M-V has a term for dispersion.", "search": "At each distance r²SCAN searched the spins and the numbers of filled σ, π, δ and φ orbitals, in the like double-zeta basis, with real orbitals and the symmetry C2v. It moved one electron at a time, tried the neighbouring distances' configurations and orbitals, and tried opposite spins on the two atoms. The other methods ranked up to twelve of its configurations within 2 eV of its lowest, in that basis. Its own lowest few and each of theirs were then run in the triple-zeta basis, where each method gives its lowest. They all start from r²SCAN's orbitals, so they can miss a state that it puts higher or lacks, as where Hartree–Fock would part the two spins further, or slide into another of the same symmetry. No solution's stability was tested, so one may be a saddle point, and too high. For each free atom, up to eight within 2 eV were run in every method. A d-block atom was also run from every high-spin filling of its s and d orbitals, and of their hybrids. Under about 100 eV, Hartree–Fock then made a like search of its own for the pair, and gives the lower of its two results. MP2 and CCSD(T) weren't run on that search's states.", "correlated_methods": "CCSD(T) is unrestricted MP2 in the triple-zeta basis, plus the difference between CCSD(T) and MP2 in the double-zeta one, without its highest empty orbitals. For the pair it's the lowest over the configurations that are lowest in r²SCAN, ωB97M-V or MP2. A run with an amplitude over 0.6 has broken down, and isn't counted, for the pair or for an atom. CCSD(T) also needs the same Hartree–Fock determinant in both bases. So under 100 eV it isn't given where a jump in the difference between their MP2 correlation energies suggests otherwise, as at about 0.2% of points. MP2 and CCSD(T) correlate the outer 22 of the 158 electrons, and are given only at distances where a gap still lies between those and the rest. In MP2 tests of four heavy pairs that freeze shallow shells, that raised the repulsion by up to 4% at 20 to 110 eV, and by up to 16% at a few eV.", "formulas": "ZBL, Kr–C and Molière aren't calculations of this pair. They're the general screened Coulomb formulas that simulators of sputtering and implantation use, with the last two on Firsov's screening length, as in SDTrimSP's manual (Mutzke et al., report IPP 2019-02).", "numerical_checks": "A sample of 89 pairs was searched again, about twice as widely. Atoms with open d shells are the hardest to search, and there is one such atom in 39 of those pairs, and two in 14. Of the sample's 1845 distances, the second search was over 0.05 eV lower at 5 (at worst by 0.08 eV, for Mg–La at 2.2 Å, or 4% of its energy of 2.11 eV), and the first at 4 (at worst by 0.12 eV, for Br–Zr at 2 Å, or 7.1% of its energy of -1.67 eV). At 24 test geometries of 12 pairs, a much finer grid, exact integrals on the same density, and dropping fewer nearly dependent functions each moved r²SCAN's repulsion by at most 0.004 eV, and at most 0.7%.", "lab_check": "This sort of pair hasn't been checked against measurements, which we have only for pairs of noble gases. Pairs of noble gases missed our check against 26 curves of 14 pairs, which were fitted to the scattering of fast beams between 1954 and 1974, and mostly come from one review (Leonas, Sov. Phys. Usp. 15, 266 (1973)). At the middles of those curves, from 0.4 to 78 eV, r²SCAN's closest approach is off by a mean 5.4% (the mark was 5%, the signed mean is +3.7% and the worst 13%), CCSD(T)'s by 5.4% and the ZBL formula's by 9.7%. In its changes between pairs, of a mean 0.61 Å, r²SCAN is off by 21% (the mark was a third), with the right sign in 219 of the 222 over 0.1 Å.", "doubts": ["All the methods lack spin–orbit coupling, which is strong in Bi and Re. In rough tests of six pairs with W, Pt, Pb or Bi (smeared r²SCAN without spin, in the double-zeta basis), it raised the repulsion by 8 to 48% at 2 to 5 eV, and moved it by up to 5% near 35 eV, and by at most 0.6% over 200 eV. So the last few eV are probably too low, and the free atom's spin needn't be the real one's.", "Some of these results are doubtful; see the notes after them."], "free_atoms_in_r²SCAN": {"Re": {"spin": 5, "highest_filled_level_eV": -4.91}, "Bi": {"spin": 3, "highest_filled_level_eV": -5.56}}, "energies_eV": [{"distance_Å": 0.45, "r²SCAN": 8140.4, "LDA": 8118.4, "PBE0": 8135.1, "ωB97M-V": 8140.0, "Hartree–Fock": 8153.6, "MP2": 8145.6, "CCSD(T)": 8146.6, "ZBL": 9413.1, "Kr–C": 7638.8, "Molière": 9840.9}, {"distance_Å": 0.5, "r²SCAN": 5647.9, "LDA": 5630.8, "PBE0": 5642.8, "ωB97M-V": 5646.3, "Hartree–Fock": 5652.3, "ZBL": 6732.0, "Kr–C": 5369.9, "Molière": 7106.9}, {"distance_Å": 0.6, "r²SCAN": 2936.1, "LDA": 2923.4, "PBE0": 2932.7, "ωB97M-V": 2935.2, "Hartree–Fock": 2940.5, "ZBL": 3630.5, "Kr–C": 2799.8, "Molière": 3823.0}, {"distance_Å": 0.7, "r²SCAN": 1644.8, "LDA": 1634.8, "PBE0": 1642.6, "ωB97M-V": 1644.6, "Hartree–Fock": 1650.7, "ZBL": 2064.8, "Kr–C": 1538.4, "Molière": 2117.8}, {"distance_Å": 0.8, "r²SCAN": 963.4, "LDA": 955.3, "PBE0": 962.0, "ωB97M-V": 963.5, "Hartree–Fock": 970.0, "ZBL": 1222.5, "Kr–C": 876.6, "Molière": 1198.0}, {"distance_Å": 0.9, "r²SCAN": 585.5, "LDA": 578.7, "PBE0": 584.5, "ωB97M-V": 585.7, "Hartree–Fock": 592.2, "ZBL": 747.9, "Kr–C": 512.4, "Molière": 688.5}, {"distance_Å": 1.0, "r²SCAN": 367.8, "LDA": 361.9, "PBE0": 367.1, "ωB97M-V": 368.0, "Hartree–Fock": 374.5, "MP2": 370.7, "CCSD(T)": 371.2, "ZBL": 470.4, "Kr–C": 305.1, "Molière": 400.7}, {"distance_Å": 1.1, "r²SCAN": 236.9, "LDA": 231.6, "PBE0": 236.4, "ωB97M-V": 237.3, "Hartree–Fock": 244.0, "MP2": 239.5, "CCSD(T)": 240.1, "ZBL": 303.3, "Kr–C": 184.2, "Molière": 235.5}, {"distance_Å": 1.2, "r²SCAN": 155.0, "LDA": 150.1, "PBE0": 154.7, "ωB97M-V": 155.4, "Hartree–Fock": 162.4, "MP2": 156.9, "CCSD(T)": 157.8, "ZBL": 200.0, "Kr–C": 112.3, "Molière": 139.6}, {"distance_Å": 1.3, "r²SCAN": 102.2, "LDA": 97.87, "PBE0": 102.0, "ωB97M-V": 102.8, "Hartree–Fock": 109.7, "MP2": 103.4, "CCSD(T)": 104.5, "ZBL": 134.5, "Kr–C": 69.09, "Molière": 83.31}, {"distance_Å": 1.4, "r²SCAN": 67.87, "LDA": 64.02, "PBE0": 67.87, "ωB97M-V": 68.54, "Hartree–Fock": 75.26, "MP2": 68.47, "CCSD(T)": 69.7, "ZBL": 92.11, "Kr–C": 42.78, "Molière": 50.02}, {"distance_Å": 1.5, "r²SCAN": 45.27, "LDA": 42.03, "PBE0": 45.5, "ωB97M-V": 46.18, "Hartree–Fock": 51.78, "MP2": 45.68, "CCSD(T)": 46.91, "ZBL": 64.1, "Kr–C": 26.64, "Molière": 30.19}, {"distance_Å": 1.6, "r²SCAN": 29.42, "LDA": 26.67, "PBE0": 29.68, "ωB97M-V": 30.33, "Hartree–Fock": 35.16, "MP2": 30.18, "CCSD(T)": 30.84, "ZBL": 45.25, "Kr–C": 16.67, "Molière": 18.3}, {"distance_Å": 1.8, "r²SCAN": 11.09, "LDA": 8.569, "PBE0": 11.18, "ωB97M-V": 11.67, "Hartree–Fock": 16.29, "MP2": 11.21, "CCSD(T)": 11.93, "ZBL": 23.36, "Kr–C": 6.6, "Molière": 6.8}, {"distance_Å": 2.0, "r²SCAN": 2.806, "LDA": 0.507, "PBE0": 2.867, "ωB97M-V": 3.346, "Hartree–Fock": 7.148, "MP2": 3.167, "CCSD(T)": 3.379, "ZBL": 12.51, "Kr–C": 2.647, "Molière": 2.558}, {"distance_Å": 2.2, "r²SCAN": -0.511, "LDA": -2.546, "PBE0": -0.388, "ωB97M-V": 0.082, "Hartree–Fock": 2.997, "MP2": -0.195, "CCSD(T)": -0.002, "ZBL": 6.885, "Kr–C": 1.072, "Molière": 0.972}, {"distance_Å": 2.4, "r²SCAN": -1.556, "LDA": -3.288, "PBE0": -1.395, "ωB97M-V": -0.976, "Hartree–Fock": 1.204, "MP2": -0.535, "CCSD(T)": -1.046, "ZBL": 3.864, "Kr–C": 0.438, "Molière": 0.373}], "closest_approach": {"about": "The turning point of a head-on collision with that energy in the centre-of-mass frame, by interpolating each method's energies.", "values": [{"energy_eV": 1, "distance_Å": {"r²SCAN": 2.083, "LDA": 1.98, "PBE0": 2.088, "ωB97M-V": 2.118, "MP2": 2.085, "CCSD(T)": 2.114, "ZBL": 2.886, "Kr–C": 2.216, "Molière": 2.194}, "formulas'_errors_in_%_of_r²SCAN's_distance": {"ZBL": 38.6, "Kr–C": 6.4, "Molière": 5.3}, "of_the_methods_but_Hartree–Fock": {"spread_in_%_of_r²SCAN's_distance": 6.7, "against_ZBL": "all stop the atoms closer together"}}, {"energy_eV": 3, "distance_Å": {"r²SCAN": 1.992, "LDA": 1.916, "PBE0": 1.995, "ωB97M-V": 2.014, "Hartree–Fock": 2.2, "MP2": 2.006, "CCSD(T)": 2.015, "ZBL": 2.489, "Kr–C": 1.972, "Molière": 1.967}, "formulas'_errors_in_%_of_r²SCAN's_distance": {"ZBL": 24.9, "Kr–C": -1.0, "Molière": -1.3}, "of_the_methods_but_Hartree–Fock": {"spread_in_%_of_r²SCAN's_distance": 5.0, "against_ZBL": "all stop the atoms closer together"}}, {"energy_eV": 10, "distance_Å": {"r²SCAN": 1.819, "LDA": 1.777, "PBE0": 1.82, "ωB97M-V": 1.829, "Hartree–Fock": 1.92, "MP2": 1.821, "CCSD(T)": 1.833, "ZBL": 2.074, "Kr–C": 1.71, "Molière": 1.722}, "formulas'_errors_in_%_of_r²SCAN's_distance": {"ZBL": 14.0, "Kr–C": -6.0, "Molière": -5.3}, "of_the_methods_but_Hartree–Fock": {"spread_in_%_of_r²SCAN's_distance": 3.1, "against_ZBL": "all stop the atoms closer together"}}, {"energy_eV": 30, "distance_Å": {"r²SCAN": 1.596, "LDA": 1.575, "PBE0": 1.598, "ωB97M-V": 1.602, "Hartree–Fock": 1.641, "MP2": 1.601, "CCSD(T)": 1.606, "ZBL": 1.723, "Kr–C": 1.475, "Molière": 1.501}, "formulas'_errors_in_%_of_r²SCAN's_distance": {"ZBL": 8.0, "Kr–C": -7.6, "Molière": -5.9}, "of_the_methods_but_Hartree–Fock": {"spread_in_%_of_r²SCAN's_distance": 1.9, "against_ZBL": "all stop the atoms closer together"}}, {"energy_eV": 100, "distance_Å": {"r²SCAN": 1.305, "LDA": 1.295, "PBE0": 1.305, "ωB97M-V": 1.307, "Hartree–Fock": 1.324, "MP2": 1.308, "CCSD(T)": 1.311, "ZBL": 1.378, "Kr–C": 1.224, "Molière": 1.264}, "formulas'_errors_in_%_of_r²SCAN's_distance": {"ZBL": 5.6, "Kr–C": -6.2, "Molière": -3.1}, "of_the_methods_but_Hartree–Fock": {"spread_in_%_of_r²SCAN's_distance": 1.2, "against_ZBL": "all stop the atoms closer together"}}, {"energy_eV": 300, "distance_Å": {"r²SCAN": 1.046, "LDA": 1.042, "PBE0": 1.045, "ωB97M-V": 1.046, "Hartree–Fock": 1.051, "MP2": 1.048, "CCSD(T)": 1.049, "ZBL": 1.103, "Kr–C": 1.003, "Molière": 1.054}, "formulas'_errors_in_%_of_r²SCAN's_distance": {"ZBL": 5.4, "Kr–C": -4.1, "Molière": 0.8}, "of_the_methods_but_Hartree–Fock": {"spread_in_%_of_r²SCAN's_distance": 0.7, "against_ZBL": "all stop the atoms closer together"}}, {"energy_eV": 1000, "distance_Å": {"r²SCAN": 0.793, "LDA": 0.791, "PBE0": 0.792, "ωB97M-V": 0.793, "Hartree–Fock": 0.794, "ZBL": 0.84, "Kr–C": 0.776, "Molière": 0.832}, "formulas'_errors_in_%_of_r²SCAN's_distance": {"ZBL": 6.0, "Kr–C": -2.1, "Molière": 5.0}, "of_the_methods_but_Hartree–Fock": {"spread_in_%_of_r²SCAN's_distance": 0.2, "against_ZBL": "all stop the atoms closer together"}}, {"energy_eV": 3000, "distance_Å": {"r²SCAN": 0.596, "LDA": 0.596, "PBE0": 0.596, "ωB97M-V": 0.596, "Hartree–Fock": 0.597, "ZBL": 0.633, "Kr–C": 0.589, "Molière": 0.641}, "formulas'_errors_in_%_of_r²SCAN's_distance": {"ZBL": 6.1, "Kr–C": -1.3, "Molière": 7.4}, "of_the_methods_but_Hartree–Fock": {"spread_in_%_of_r²SCAN's_distance": 0.1, "against_ZBL": "all stop the atoms closer together"}}]}, "momentum_transfer_cross_section": {"about": "The classical scattering integral of 1 − cos θ over the impact area, at that energy in the centre-of-mass frame, by our own quadrature. A calculated curve counts only where it's positive, so the pair's attraction is left out. The nuclear stopping is the energy that the moving atom loses to one at rest, integrated over the impact area, and so is that area times half its loss in a head-on collision. It's for the elements' mean masses, and leaves out electronic stopping.", "values": [{"energy_eV": 100, "area_Å²": {"r²SCAN": 6.13, "LDA": 6.03, "PBE0": 6.13, "ωB97M-V": 6.15, "MP2": 6.15, "CCSD(T)": 6.19, "ZBL": 6.79, "Kr–C": 5.25, "Molière": 5.54}, "formulas'_errors_in_%_of_r²SCAN's_area": {"ZBL": 10.9, "Kr–C": -14.4, "Molière": -9.6}, "nuclear_stopping": {"Re on Bi": {"energy_in_the_laboratory_eV": 189, "eV_Å²": {"r²SCAN": 578.0, "ZBL": 640.0}}, "Bi on Re": {"energy_in_the_laboratory_eV": 212, "eV_Å²": {"r²SCAN": 648.0, "ZBL": 719.0}}}}, {"energy_eV": 300, "area_Å²": {"r²SCAN": 4.01, "LDA": 3.98, "PBE0": 4.01, "ωB97M-V": 4.01, "MP2": 4.03, "CCSD(T)": 4.04, "ZBL": 4.41, "Kr–C": 3.6, "Molière": 3.93}, "formulas'_errors_in_%_of_r²SCAN's_area": {"ZBL": 9.9, "Kr–C": -10.2, "Molière": -2.1}, "nuclear_stopping": {"Re on Bi": {"energy_in_the_laboratory_eV": 567, "eV_Å²": {"r²SCAN": 1130.0, "ZBL": 1250.0}}, "Bi on Re": {"energy_in_the_laboratory_eV": 637, "eV_Å²": {"r²SCAN": 1270.0, "ZBL": 1400.0}}}}, {"energy_eV": 1000, "area_Å²": {"r²SCAN": 2.35, "LDA": 2.34, "PBE0": 2.35, "ωB97M-V": 2.35, "ZBL": 2.62, "Kr–C": 2.22, "Molière": 2.52}, "formulas'_errors_in_%_of_r²SCAN's_area": {"ZBL": 11.5, "Kr–C": -5.4, "Molière": 7.3}, "nuclear_stopping": {"Re on Bi": {"energy_in_the_laboratory_eV": 1891, "eV_Å²": {"r²SCAN": 2210.0, "ZBL": 2470.0}}, "Bi on Re": {"energy_in_the_laboratory_eV": 2122, "eV_Å²": {"r²SCAN": 2490.0, "ZBL": 2770.0}}}}, {"energy_eV": 3000, "area_Å²": {"r²SCAN": 1.36, "LDA": 1.36, "PBE0": 1.36, "ωB97M-V": 1.36, "ZBL": 1.53, "Kr–C": 1.32, "Molière": 1.55}, "formulas'_errors_in_%_of_r²SCAN's_area": {"ZBL": 12.5, "Kr–C": -2.9, "Molière": 13.8}, "nuclear_stopping": {"Re on Bi": {"energy_in_the_laboratory_eV": 5673, "eV_Å²": {"r²SCAN": 3850.0, "ZBL": 4330.0}}, "Bi on Re": {"energy_in_the_laboratory_eV": 6367, "eV_Å²": {"r²SCAN": 4320.0, "ZBL": 4860.0}}}}]}, "electronic_states": {"about": "In r²SCAN. The screening is the energy as a share of the bare nuclei's repulsion. The spin is the excess of electrons with one spin over those with the other, or 2S. Where S² is well over S(S + 1), the determinant mixes several spin states, and its spin needn't be the true ground state's. Other methods' spins are given where their lowest configuration's differs. A dipole is positive if the second atom's end is. The next configuration's energy is over the lowest's, and is given only where one that was run lies within 1 eV. It has to differ in its numbers of σ, π, δ or φ electrons, or of doubly filled orbitals.", "values": [{"distance_Å": 0.45, "screening": 0.0409, "electrons": "52 σ, 64 π, 32 δ, 10 φ", "spin": 0, "S²": 1.54, "highest_filled_level_eV": -3.53, "dipole_D": -1.2, "spin_in_other_methods": {"LDA": 2, "PBE0": 2, "ωB97M-V": 2, "Hartree–Fock": 2, "MP2": 2, "CCSD(T)": 2}, "next_configuration_eV": 0.96, "starts_tried": 17}, {"distance_Å": 0.5, "screening": 0.0315, "electrons": "53 σ, 64 π, 32 δ, 9 φ", "spin": 2, "S²": 2.0, "highest_filled_level_eV": -2.45, "dipole_D": -0.05, "spin_in_other_methods": {"ωB97M-V": 0, "Hartree–Fock": 0}, "next_configuration_eV": 0.53, "starts_tried": 15}, {"distance_Å": 0.6, "screening": 0.0197, "electrons": "54 σ, 64 π, 32 δ, 8 φ", "spin": 0, "S²": 0.0, "highest_filled_level_eV": -4.72, "dipole_D": 2.37, "starts_tried": 7}, {"distance_Å": 0.7, "screening": 0.0128, "electrons": "54 σ, 64 π, 32 δ, 8 φ", "spin": 0, "S²": 0.0, "highest_filled_level_eV": -4.86, "dipole_D": 2.78, "starts_tried": 7}, {"distance_Å": 0.8, "screening": 0.0086, "electrons": "54 σ, 64 π, 32 δ, 8 φ", "spin": 0, "S²": 0.0, "highest_filled_level_eV": -4.9, "dipole_D": 2.78, "starts_tried": 7}, {"distance_Å": 0.9, "screening": 0.00588, "electrons": "54 σ, 64 π, 32 δ, 8 φ", "spin": 0, "S²": 0.0, "highest_filled_level_eV": -5.04, "dipole_D": 2.37, "starts_tried": 7}, {"distance_Å": 1.0, "screening": 0.0041, "electrons": "54 σ, 64 π, 32 δ, 8 φ", "spin": 0, "S²": 0.0, "highest_filled_level_eV": -5.23, "dipole_D": 1.62, "starts_tried": 7}, {"distance_Å": 1.1, "screening": 0.00291, "electrons": "54 σ, 64 π, 32 δ, 8 φ", "spin": 0, "S²": 0.0, "highest_filled_level_eV": -5.32, "dipole_D": 0.87, "starts_tried": 7}, {"distance_Å": 1.2, "screening": 0.00207, "electrons": "54 σ, 64 π, 32 δ, 8 φ", "spin": 0, "S²": 0.0, "highest_filled_level_eV": -5.26, "dipole_D": 0.54, "starts_tried": 20}, {"distance_Å": 1.3, "screening": 0.00148, "electrons": "54 σ, 64 π, 32 δ, 8 φ", "spin": 0, "S²": 0.0, "highest_filled_level_eV": -5.14, "dipole_D": 0.61, "starts_tried": 29}, {"distance_Å": 1.4, "screening": 0.00106, "electrons": "54 σ, 64 π, 32 δ, 8 φ", "spin": 0, "S²": 0.0, "highest_filled_level_eV": -4.81, "dipole_D": 0.94, "starts_tried": 30}, {"distance_Å": 1.5, "screening": 0.000758, "electrons": "55 σ, 64 π, 31 δ, 8 φ", "spin": 2, "S²": 2.02, "highest_filled_level_eV": -4.55, "dipole_D": 0.81, "spin_in_other_methods": {"LDA": 0, "Hartree–Fock": 6, "MP2": 0, "CCSD(T)": 0}, "next_configuration_eV": 0.27, "starts_tried": 36}, {"distance_Å": 1.6, "screening": 0.000525, "electrons": "55 σ, 64 π, 31 δ, 8 φ", "spin": 2, "S²": 2.02, "highest_filled_level_eV": -4.62, "dipole_D": 0.69, "spin_in_other_methods": {"Hartree–Fock": 6}, "next_configuration_eV": 0.91, "starts_tried": 36}, {"distance_Å": 1.8, "screening": 0.000223, "electrons": "56 σ, 64 π, 30 δ, 8 φ", "spin": 0, "S²": 1.01, "highest_filled_level_eV": -5.11, "dipole_D": -0.74, "spin_in_other_methods": {"LDA": 2, "PBE0": 2, "ωB97M-V": 2, "Hartree–Fock": 4, "CCSD(T)": 2}, "next_configuration_eV": 0.46, "starts_tried": 35}, {"distance_Å": 2.0, "screening": 6.26e-05, "electrons": "56 σ, 64 π, 30 δ, 8 φ", "spin": 2, "S²": 2.17, "highest_filled_level_eV": -4.41, "dipole_D": -0.75, "spin_in_other_methods": {"Hartree–Fock": 4, "MP2": 0}, "next_configuration_eV": 0.5, "starts_tried": 40}, {"distance_Å": 2.2, "screening": -1.25e-05, "electrons": "56 σ, 64 π, 30 δ, 8 φ", "spin": 2, "S²": 2.44, "highest_filled_level_eV": -4.29, "dipole_D": -0.63, "spin_in_other_methods": {"Hartree–Fock": 4, "MP2": 0}, "next_configuration_eV": 0.2, "starts_tried": 39}, {"distance_Å": 2.4, "screening": -4.17e-05, "electrons": "56 σ, 64 π, 30 δ, 8 φ", "spin": 2, "S²": 2.89, "highest_filled_level_eV": -4.21, "dipole_D": -0.45, "spin_in_other_methods": {"Hartree–Fock": 4}, "next_configuration_eV": 0.01, "starts_tried": 33}]}, "convergence_with_the_basis": [{"distance_Å": 0.6, "r²SCAN_eV": {"double_zeta": 2977.3, "triple_zeta": 2936.1, "quadruple_zeta": 2927.9}, "triple_over_quadruple_in_%": 0.3}, {"distance_Å": 1.1, "r²SCAN_eV": {"double_zeta": 242.8, "triple_zeta": 236.9, "quadruple_zeta": 234.9}, "triple_over_quadruple_in_%": 0.9}, {"distance_Å": 1.6, "r²SCAN_eV": {"double_zeta": 30.16, "triple_zeta": 29.42, "quadruple_zeta": 29.17}, "triple_over_quadruple_in_%": 0.8}, {"distance_Å": 2.0, "r²SCAN_eV": {"double_zeta": 2.891, "triple_zeta": 2.806, "quadruple_zeta": 2.751}, "triple_over_quadruple_in_%": 2.0}], "against_VASP": {"about": "How close VASP's PAW files can come. These are other runs than those above: r²SCAN without spin and with Fermi smearing of 0.3 eV, for the pair and its atoms, so that both codes treat spin and occupations alike. The values are free energies. VASP had its PBE-made files, a cubic box of 11 Å and the stated cutoff. Its error is against PySCF with all electrons, and includes those of its frozen cores, its overlapping spheres, its cutoff and its box, and that of PySCF's basis. The box's reached 3.5% in tests with Cs, at 3 eV. VASP's error is given as a percentage only where the all-electron repulsion is over 3 eV. A null is a run that didn't converge or finish, as VASP's may not where its spheres overlap far.", "values": [{"distance_Å": 1.2, "all_electrons_eV": 151.2, "VASP_eV": {"Re and Bi at 400 eV": 40.8, "Re_pv and Bi_d at 400 eV": 112.2, "Re_sv_GW and Bi_sv_GW at 900 eV": 162.3}, "error_in_%": {"Re and Bi at 400 eV": -73.0, "Re_pv and Bi_d at 400 eV": -25.8, "Re_sv_GW and Bi_sv_GW at 900 eV": 7.4}}, {"distance_Å": 1.3, "all_electrons_eV": 98.43, "VASP_eV": {"Re and Bi at 400 eV": 32.11, "Re_pv and Bi_d at 400 eV": 76.79, "Re_sv_GW and Bi_sv_GW at 900 eV": 104.1}, "error_in_%": {"Re and Bi at 400 eV": -67.4, "Re_pv and Bi_d at 400 eV": -22.0, "Re_sv_GW and Bi_sv_GW at 900 eV": 5.8}}, {"distance_Å": 1.4, "all_electrons_eV": 64.09, "VASP_eV": {"Re and Bi at 400 eV": 24.86, "Re_pv and Bi_d at 400 eV": 52.35, "Re_sv_GW and Bi_sv_GW at 900 eV": 66.74}, "error_in_%": {"Re and Bi at 400 eV": -61.2, "Re_pv and Bi_d at 400 eV": -18.3, "Re_sv_GW and Bi_sv_GW at 900 eV": 4.1}}, {"distance_Å": 1.5, "all_electrons_eV": 41.42, "VASP_eV": {"Re and Bi at 400 eV": 18.61, "Re_pv and Bi_d at 400 eV": 35.21, "Re_sv_GW and Bi_sv_GW at 900 eV": 42.57}, "error_in_%": {"Re and Bi at 400 eV": -55.1, "Re_pv and Bi_d at 400 eV": -15.0, "Re_sv_GW and Bi_sv_GW at 900 eV": 2.8}}, {"distance_Å": 1.6, "all_electrons_eV": 25.91, "VASP_eV": {"Re and Bi at 400 eV": 13.04, "Re_pv and Bi_d at 400 eV": 22.91, "Re_sv_GW and Bi_sv_GW at 900 eV": 26.48}, "error_in_%": {"Re and Bi at 400 eV": -49.7, "Re_pv and Bi_d at 400 eV": -11.6, "Re_sv_GW and Bi_sv_GW at 900 eV": 2.2}}, {"distance_Å": 1.8, "all_electrons_eV": 7.714, "VASP_eV": {"Re and Bi at 400 eV": 3.989, "Re_pv and Bi_d at 400 eV": 7.301, "Re_sv_GW and Bi_sv_GW at 900 eV": 7.903}, "error_in_%": {"Re and Bi at 400 eV": -48.3, "Re_pv and Bi_d at 400 eV": -5.3, "Re_sv_GW and Bi_sv_GW at 900 eV": 2.5}}, {"distance_Å": 2.0, "all_electrons_eV": -0.512, "VASP_eV": {"Re and Bi at 400 eV": -1.491, "Re_pv and Bi_d at 400 eV": -0.481, "Re_sv_GW and Bi_sv_GW at 900 eV": -0.464}}, {"distance_Å": 2.2, "all_electrons_eV": -3.708, "VASP_eV": {"Re and Bi at 400 eV": -3.936, "Re_pv and Bi_d at 400 eV": -3.67, "Re_sv_GW and Bi_sv_GW at 900 eV": -3.693}}, {"distance_Å": 2.4, "all_electrons_eV": -4.528, "VASP_eV": {"Re and Bi at 400 eV": -4.569, "Re_pv and Bi_d at 400 eV": -4.503, "Re_sv_GW and Bi_sv_GW at 900 eV": -4.515}}]}, "notes_on_the_results": {"doubts": ["At 0.45 Å a coupled-cluster amplitude is over 0.25, so one determinant describes the pair poorly, and MP2 and CCSD(T) are less sure there."]}, "run_times": ["a free atom's levels in PySCF, in r²SCAN and then Hartree–Fock, to choose its frozen core, 2 runs (1 atoms): 11 to 19 s each on 16 vCPUs (AMD EPYC, Intel Xeon).", "all-electron runs of a free atom in PySCF: a search of its configurations in r²SCAN, and then LDA, PBE0, ωB97M-V, Hartree–Fock, MP2 and CCSD(T), 2 runs (1 atoms): 89 to 161 s each on 16 vCPUs (AMD EPYC).", "all-electron runs of the pair at each distance in PySCF: a search of its configurations in r²SCAN, and then LDA, PBE0, ωB97M-V, Hartree–Fock, MP2 and CCSD(T) (2 atoms): 14,519 s on 32 vCPUs (Intel Xeon).", "a search of the pair's configurations, in all-electron Hartree–Fock in PySCF (2 atoms): 14,332 s on 32 vCPUs (AMD EPYC).", "all-electron runs of a free atom in PySCF, from each high-spin filling of its s and d orbitals: r²SCAN, LDA, PBE0, ωB97M-V, Hartree–Fock, MP2 and CCSD(T) (1 atoms): 150 s on 16 vCPUs (AMD EPYC).", "a wider search of the pair's configurations, in all-electron r²SCAN in PySCF (2 atoms): 3,512 s on 32 vCPUs (AMD EPYC).", "all-electron r²SCAN single points without spin in PySCF, of the pair and its atoms (2 atoms): 827 s on 16 vCPUs (Intel Xeon)."]}